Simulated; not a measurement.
{"formula": "La2Ni8Sb", "space_group": "Amm2", "property": "electric field gradients and quadrupole couplings", "method": {"name": "r²SCAN", "program": "our DFT code", "known_error": "In our tests on 74 crystals, none a known magnet or with a U, 83 quadrupole couplings lay typically 10% from the measured ones, but small ones can be far off, and in four salts with nearly degenerate d orbitals Fe's Mössbauer splittings were mostly 1.6 to 3 times too large."}, "notes": ["The gradients are for atoms at rest. Vzz is the tensor's principal value of largest size. A coupling is the size of eQVzz/h, for the isotope's tabulated quadrupole moment Q (Stone, IAEA, INDC(NDS)-0833, 2021). A site's number counts its element's sites in the structure's order.", "Spin–orbit coupling is left out, which can move the gradients at and beside Sb. In our tests it moved some heavy elements' by next to nothing, and Bi's in Bi₂Se₃ by over half.", "The gradients are those of the magnetic state, whose order, uneven filling of the orbitals or slight distortion can give a site a gradient or an asymmetry that the structure's symmetry forbids. Where it makes a site's atoms differ, the largest is given. An NQR line leaves out the hyperfine field of that order, which would split it."], "caution": "Some of these results are doubtful; see the notes after them.", "values": {"sites": {"La": {"Vzz_1e21_V_per_m2": 2.49, "asymmetry": 0.9, "isotope": "139La", "quadrupole_coupling_size_MHz": 12.4, "highest_NQR_line_MHz": 2.43}, "Ni1": {"Vzz_1e21_V_per_m2": -1.31, "asymmetry": 0.48, "isotope": "61Ni", "quadrupole_coupling_size_MHz": 5.15, "highest_NQR_line_MHz": 2.67}, "Ni2": {"Vzz_1e21_V_per_m2": -0.75, "asymmetry": 0.92, "isotope": "61Ni", "quadrupole_coupling_size_MHz": 2.93, "highest_NQR_line_MHz": 1.66}, "Ni3": {"Vzz_1e21_V_per_m2": -2.25, "asymmetry": 0.68, "isotope": "61Ni", "quadrupole_coupling_size_MHz": 8.81, "highest_NQR_line_MHz": 4.73}, "Ni4": {"Vzz_1e21_V_per_m2": -1.65, "asymmetry": 0.53, "isotope": "61Ni", "quadrupole_coupling_size_MHz": 6.45, "highest_NQR_line_MHz": 3.37}, "Ni5": {"Vzz_1e21_V_per_m2": -2.78, "asymmetry": 0.61, "isotope": "61Ni", "quadrupole_coupling_size_MHz": 10.9, "highest_NQR_line_MHz": 5.77}, "Sb": {"Vzz_1e21_V_per_m2": 1.17, "asymmetry": 0.41, "Vzz_axis": "along c (towards a neighbouring Ni)", "isotope": "121Sb", "quadrupole_coupling_size_MHz": 15.4, "highest_NQR_line_MHz": 4.48}}}, "structure": {"cell": {"a": 4.023, "b": 17.119, "c": 5.042}, "sites": [["La", "4d", 0, 0.1281, 0], ["Ni", "2a", 0, 0, 0.4376], ["Ni", "2b", 0.5, 0, 0.192], ["Ni", "4d", 0, 0.2102, 0.491], ["Ni", "4e", 0.5, 0.1274, 0.4729], ["Ni", "4e", 0.5, 0.2509, 0.2366], ["Sb", "2b", 0.5, 0, 0.7125]], "relaxed_in": "r²SCAN", "starting_structure": "a guess, made by putting other elements into a structure that a learned potential had relaxed, and scaling its cell"}, "ground_state": {"method": "r²SCAN", "program": "our DFT code", "energy_above_hull_meV_per_atom": 125, "magnetic_order": "antiferromagnetic", "kind_of_order_is_decided_in_this_method": false}, "notes_on_the_results": {"notes": ["By Löwdin's projections, Sb's p orbital along the axis of Vzz holds 1.24 electrons, and the two across it 1.26 each on average. These counts move charge from anions to cations, so they compare only between sites with like neighbours, and to about 0.03 electron. In our tests an imbalance of under 0.2 electron followed the gradient poorly.", "The gradient at Ni1, Ni2, Ni3, Ni4 and Ni5 is less sure than the known error says. In our repeats of gradients over 0.3 × 10²¹ V/m² that passed our other checks, our DFT code's and VASP's sizes differed by over a quarter at 17 of 48 sites of Ni and 12 of 44 of Ir, against 4% of all others.", "At La, Ni1, Ni2, Ni3, Ni4 and Ni5, a coarser mesh of k-points may change the gradient by up to a quarter, or by 0.04 × 10²¹ V/m² where it is small.", "Where the asymmetry is near 1, Vzz's sign and axis say little.", "The remaining notes are on the crystal's structure and ground state.", "The magnetic order is undecided, since the lowest states are too close to rank with confidence. DFT often gives a metal weak moments that the real one lacks, so this one's may not be real."]}, "run_times": {"this_property": ["Our DFT code, r²SCAN single point with electric field gradients, 2 runs (22 atoms, spin-polarised): 6.9 min (252 k-points) and 11 min (540 k-points) on 16 vCPUs (Intel Xeon).", "Our DFT code, r²SCAN single point (22 atoms, 240 k-points, spin-polarised): 3.8 min on 16 vCPUs (AMD EPYC).", "Together these used 5.7 vCPU-hours."]}}